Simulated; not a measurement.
{"formula": "RhPt2Cu", "space_group": "P4/mmm", "property": "magnetocrystalline anisotropy and orbital moments", "method": {"name": "r²SCAN with spin–orbit coupling, in the projected form, by second variation, summed by tetrahedra", "program": "dft", "known_error": "On 20 ferromagnetic metals in our tests, given their measured structures and orders, it had the measured easy direction for 16 and the anisotropy constant within a factor of two for 10, but another order can reverse its sign. r²SCAN has no unique form for spins that can tilt. On 60 random magnets with small cells, in the DFT code but with smearing, older PAW data and coarser k-meshes, the spin–orbit part in its multicollinear form, which we trust less, differed from the projected form's by a median of 21%, and had the other sign for 6. In the projected form, second variation came within 10% of self-consistent runs for 56 of the 58 of those that had both."}, "notes": ["The anisotropy is for 0 K, and includes the dipolar energy. We haven't tested the orbital moments against measurements.", "The remaining notes are on the crystal's structure and ground state.", "The magnetic orders were compared without spin–orbit coupling, which is strong on Rh, and can change which is lowest.", "r²SCAN can give a metal moments that are too large, or that the real one lacks, and can choose the wrong order."], "caution": "Some of these results are doubtful; see the notes after them.", "structure": {"cell": {"a": 2.741, "c": 7.498}, "sites": [["Rh", "1a", 0, 0, 0], ["Pt", "2h", 0.5, 0.5, 0.2591], ["Cu", "1b", 0, 0, 0.5]], "relaxed_in": "r²SCAN", "starting_structure": "a calculated one from the Alexandria database"}, "values": {"anisotropy_constant_MJ_per_m3": -0.01, "anisotropy_energy_meV_per_magnetic_atom": -0.0035, "easy_plane_at_right_angles_to": "c", "direction_is_clear_of_the_k_point_error": false, "spin_magnetisation_T": 0.4, "orbital_moments_μB": {"spins along c": {"Rh": 0.056, "Pt": 0.08, "Cu": -0.013}, "spins along [110]": {"Rh": 0.025, "Pt": 0.101, "Cu": -0.016}}}, "ground_state": {"method": "r²SCAN", "program": "dft", "energy_above_hull_meV_per_atom": 22, "magnetic_order": "ferromagnetic"}, "notes_on_the_results": {"notes": ["Spin–orbit coupling is added to the collinear state by second variation. In r²SCAN the spin moments within atomic spheres are Rh 1.16, Pt 0.37, Cu 0.08 μB. The magnetic atoms are taken to be those of Rh.", "The spins come out lying in the plane at right angles to c. Along c they cost 0.004 meV per magnetic atom more, so K = −0.010 MJ/m³, to within about 0.336 from the k-points and how they are summed. K is too near its error, so which direction is easier isn't settled.", "In meV per magnetic atom, the energy along [110] less that along c is made of +0.242 from spin–orbit coupling in second variation with smearing, −0.236 from removing the smearing and −0.009 from the dipolar fields between the atoms (without a sample's shape). Half the change in each element's spin–orbit energy is Rh −0.916, Pt +1.481, Cu +0.071. That splits what two elements cause together equally between them, and would add up to the first part if second order were exact. Here the shares add up to +0.636, which is far from it, so they are at best a rough guide to which element causes the anisotropy.", "Orbital moments are means over a site's atoms, projected on orthogonalised (Löwdin) atomic orbitals, in second variation, and positive where parallel to the atom's spin.", "The anisotropy field 2|K|/M would be 0.063 T, but no field, magnetic hardness or energy product is given as a value, since K's sign isn't settled.", "The elements' parts add up to far more than the first part, as second order isn't enough, so second variation may be far off a self-consistent result.", "The dipolar part is summed over the spin density of the run without spin–orbit coupling. It leaves out each atom's field on itself, taking an atom to be all the points that lie nearest to it.", "In its projected form, r²SCAN sees the spin density only along the direction that is being tested, so a tilt of the spins away from that direction has no exchange field.", "By the DFT code's own check, second variation's spin–orbit part may be off even in sign, through terms of higher order in the coupling or too coarse a k-mesh.", "The finest k-mesh has 26,460 points. The directions' energies are summed on it by tetrahedra, which have no smearing but converge more slowly with the k-mesh. The density, the spin and orbital moments and the elements' shares have a Gaussian smearing of 0.1 eV. The PAW data and the cutoff, of 627 eV, are the defaults of the DFT code.", "The remaining notes are on the crystal's structure and ground state.", "The crystal lies 22 meV per atom above another structure of this formula, one from Alexandria in space group Cmmm."]}, "run_times": {"this_property": ["r²SCAN single point (4 atoms, 980 k-points, spin-polarised): 32 s on 4 vCPUs (Intel Xeon).", "NumPy and SciPy, dipolar sum over the spin density: 4 s on 4 vCPUs (Intel Xeon).", "r²SCAN single point with force-theorem magnetic anisotropy, continued from the converged state, 2 runs (4 atoms, 980 k-points, spin-polarised): 4.7 min (7,840-point k-mesh for the non-self-consistent bands) and 9.7 min (26,460-point k-mesh for the non-self-consistent bands) on 4 vCPUs (Intel Xeon).", "Together these used 60 vCPU-minutes."]}}